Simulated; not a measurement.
{"formula": "CdCl2", "space_group": "R-3m", "property": "the electronic and static permittivities, Born charges and optical vibrations at Γ", "method": {"name": "the dielectric response, starting from the crystal as relaxed in PBE+D3", "program": "our DFT code", "run_in": "PBE+D3", "as_run": ["Our DFT code calculated the response to a field and the vibrations at Γ by perturbation theory in PBE+D3, for the relaxed crystal."], "by_quantity": ["birefringence: PBE+D3, of the electrons alone, at long wavelengths; in size", "refractive index: PBE+D3, of the electrons alone, at long wavelengths"], "in_general": "Perturbation theory gives the electronic permittivity and, except in most magnets, the Born charges. Where it can't take the ground state's functional, another stands in. Harmonic vibrations give the ions' part. Against measurements, r²SCAN's electronic permittivity was typically 5% off (HSE06's 2%), at worst 31% high or 66% low, and the top frequency 3%. Across 120 crystals, r²SCAN's static permittivity was typically 4% off below 20, and 21% above. Our DFT code gives the electrons' response and force constants. A repeat uses VASP. Our own scripts take slopes where runs give only forces or Berry phases, impose symmetry and sum rules, find the modes, and apply Gonze and Lee's formulas."}, "notes": ["Our DFT code calculated the response to a field and the vibrations at Γ by perturbation theory in PBE+D3, for the relaxed crystal."], "values": {"electronic_permittivity": 3.46, "static_permittivity": 7.0, "refractive_index": 1.86, "birefringence": 0.176, "lowest_optical_vibration_at_Γ_in_cm⁻¹": 125, "highest_vibration_at_Γ_without_the_longitudinal_shift_in_cm⁻¹": 222, "highest_vibration_at_Γ_with_the_longitudinal_shift_in_cm⁻¹": 228}, "structure": {"cell": {"a": 3.856, "c": 17.578}, "sites": [["Cd", "3a", 0, 0, 0], ["Cl", "6c", 0, 0, 0.2513]], "relaxed_in": "PBE+D3", "starting_structure": "a measured one from the Crystallography Open Database"}, "notes_on_the_results": {"notes": ["Electronic permittivity ε∞, with the ions held: 3.67 in the plane of a and b and 3.03 along c, with a mean of 3.46. Well below the gap and above the vibrations, the mean gives a refractive index of 1.860, and the birefringence is 0.176, with the lower index for a field along c.", "Born charges in e, as means over directions: Cd +2.29 (principal values +1.57, +2.65 and +2.65), Cl −1.14 (principal values −1.33, −1.33 and −0.78).", "Static permittivity, with the ions free and the cell held: 8.57 in the plane of a and b and 3.95 along c, with a mean of 7.03. Of the 3.57 that the ions add to the mean, 3.27 comes from the vibration at 147 cm⁻¹ (kinetic energy 61% Cl and 39% Cd) and 0.31 from that at 200 cm⁻¹ (61% Cl and 39% Cd). The polar vibrations' mean frequency, weighted by what each adds and taken over inverse squares, is 150 cm⁻¹.", "Optical vibrations at Γ, without the longitudinal shift, in cm⁻¹: 125 (×2), 147* (×2), 200*, 222. Those marked * are infrared-active. The lowest one's kinetic energy is 100% Cl, and the highest one's 100% Cl. With the field that a long polar wave brings, the highest frequency in any direction is 228 cm⁻¹, and that vibration's kinetic energy is 61% Cl and 39% Cd."]}, "run_times": {"this_calculation": ["Our DFT code, PBE+D3 DFPT Γ-point phonons, permittivity and Born charges with their ground state (3 atoms, 108 k-points, 144-point k-mesh for the field's response in a reduced basis): 42 s on 4 vCPUs (AMD EPYC)."]}}